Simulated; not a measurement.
{"formula": "ZnGeP2", "space_group": "I-42d", "property": "the optical frequencies, with the atoms that move in each", "method": {"name": "lattice dynamics at Γ, starting from the crystal as relaxed in r²SCAN+D4", "program": "our DFT code", "run_in": "r²SCAN+D4", "as_run": ["Our DFT code calculated the vibrations at Γ from displacements in r²SCAN+D4, for the relaxed crystal."], "in_general": "The harmonic frequencies at the zone centre of the primitive cell are calculated in the ground state's own method and magnetic order, for a metal or an insulator. They leave out the longitudinal shift, anharmonicity and the rest of the zone, so they can't show that a crystal is stable. Against 15 or more crystals' measurements, r²SCAN's and HSE06's highest frequency was typically 2 or 3% off, more if soft. Our DFT code gives the force constants, or VASP the forces on displaced atoms, from which our own scripts take them. The scripts impose the crystal's symmetry and the acoustic sum rule, and find the modes."}, "notes": ["Our DFT code calculated the vibrations at Γ from displacements in r²SCAN+D4, for the relaxed crystal."], "structure": {"cell": {"a": 5.427, "c": 10.691}, "sites": [["Zn", "4a", 0, 0, 0], ["Ge", "4b", 0, 0, 0.5], ["P", "8d", 0.2539, 0.25, 0.125]], "relaxed_in": "r²SCAN+D4", "starting_structure": "a measured one from the Crystallography Open Database"}, "values": {"lowest_optical_vibration_at_Γ_in_cm⁻¹": 101, "highest_vibration_at_Γ_without_the_longitudinal_shift_in_cm⁻¹": 400}, "notes_on_the_results": {"notes": ["Optical vibrations at Γ in cm⁻¹, each with the element that has the largest share of its kinetic energy: 101 (×2, 61% Zn), 125 (49% Zn), 127 (65% Zn), 146 (×2, 53% Ge), 207 (×2, 53% Zn), 247 (66% Ge), 326 (100% P), 330 (100% P), 334 (×2, 80% P), 344 (74% P), 368 (×2, 72% P), 369 (100% P), 382 (×2, 75% P), 390 (86% P), 400 (82% P). In a polar crystal these are the transverse frequencies.", "Each element's frequency in cm⁻¹, if one of its atoms moved in every primitive cell, all in step, with the other atoms held, as a root mean square over sites and directions: Zn 179, Ge 225 and P 331. The root mean square of all the frequencies at Γ, with the three acoustic ones as zero, is 274 cm⁻¹."]}, "run_times": {"this_calculation": ["Our DFT code, r²SCAN+D4 finite-difference Γ-point phonons with their ground state (8 atoms, 5×5×5 k-mesh): 88 s on 16 vCPUs (Intel Xeon)."]}}